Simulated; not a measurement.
{"formula": "K3PaSn2S6", "space_group": "C2/m", "property": "point defect", "of": {"defect": "V on Pa's site"}, "method": {"name": "r²SCAN+rVV10 supercell at one k-point, searched from several starting structures in PBEsol, corrected for its size, and set against HSE06's band edges", "program": "VASP 6.6.1, with our DFT code for the band edges and the permittivity, and pydefect 0.10.1 for the correction", "known_error": "Twenty-nine levels of Ti to Cu, nearly all in tetrahedral semiconductors, were 0.2 eV from measured ones on average, but both in gaps of over 3.5 eV were 0.8 too high; formation energies were 0.5 eV off for Schottky and Frenkel pairs, nearly all in halides, and a like calculation of neutral oxygen vacancies was 0.8 eV off."}, "notes": ["Charges from +2 to −4 were calculated, in a supercell of 48 atoms whose images lie 11.2 Å apart. There, at one mean-value k-point, away from Γ, VASP relaxed 39 defect structures with PBEsol, and then, with r²SCAN+rVV10, the best at each charge that the defect held. A relaxation stops, often at its first step in the second functional, once it is predicted to gain under 4 meV more in the first or 8 meV in the second, and that gain is counted. One that runs out of steps may have up to 50 meV left. The size correction (after Kumagai and Oba) uses a static permittivity of 7 to 42 by axis.", "An electron that might trap itself beside it wasn't sought. Only the nearest neighbours are listed, so longer bonds may be left out.", "The remaining notes are on the crystal's structure and ground state.", "Few compounds of Pa have been made, so a missing competing phase is likelier than usual.", "The gap in r²SCAN+rVV10 is typically 20 to 30% too narrow, by our tests.", "With spin–orbit coupling a gap in r²SCAN+rVV10 is usually too narrow, so it needn't be nearer the real one than the gap without."], "caution": "Some of these results are doubtful; see the notes after them.", "structure": {"cell": {"a": 7.24, "b": 12.52, "c": 7.479, "beta": 108.74}, "sites": [["K", "2a", 0, 0, 0], ["K", "4g", 0, 0.3246, 0], ["Pa", "2d", 0, 0.5, 0.5], ["Sn", "4h", 0, 0.1653, 0.5], ["S", "4i", 0.2609, 0, 0.7071], ["S", "8j", 0.2228, 0.3454, 0.7049]], "relaxed_in": "r²SCAN+rVV10", "starting_structure": "a calculated one from the Alexandria database"}, "values": {"stable_charges": null, "transition_levels": null, "formation_energy_with_fermi_level_at_valence_band_top_eV": null, "formation_energy_with_fermi_level_in_mid_gap_eV": null}, "ground_state": {"method": "r²SCAN+rVV10", "program": "our DFT code", "energy_above_hull_meV_per_atom": 0, "magnetic_order": "none"}, "notes_on_the_results": {"notes": ["The band edges are HSE06's, by our DFT code, 2.1 eV apart. Aligned by the mean electrostatic potential, HSE06's valence-band top lies 0.19 eV below r²SCAN+rVV10's, and its conduction-band bottom 0.59 eV above r²SCAN+rVV10's, whose gap is 1.28 eV with the supercell's settings. These values leave out spin–orbit coupling, which narrows the ground state's gap by 0.16 eV. Unless it is said below, a deep level stays put while those edges move, so its depth changes by that edge's shift.", "The defect's levels aren't settled, since at a charge of −4 a run didn't finish or didn't settle.", "The study goes on without counting those runs of the defect, so none of the numbers below is settled. That leaves no calculated state at a charge of −4, though one there may be stable. It may lie far lower, so any formation energy below may be far too high, and any charge beyond those that were calculated is a guess. As the Fermi level rises through the gap, the defect's charge goes from +1 to 0, then −2, then −3. (+1/0) lies 0.43 eV above the valence-band top and 1.63 eV below the conduction-band bottom: its hole traps itself on a single Sn (one with 4 S neighbours). That comes from the closed shell's own orbital, counted from the band edge, which avoids the self-interaction that spreads such a carrier. This level moves with that edge, so HSE06's shift is no part of its depth. In our tests a carrier that spreads this far over its neighbours came out 0.2 to 0.3 eV too deep in a cell of the usual size. This study doesn't try the perfect crystal, which may trap a hole as deeply by itself. (0/−2) lies 0.51 eV above the valence-band top and 1.56 eV below the conduction-band bottom. It takes more than one electron at once, but there the charge −1 lies 0.02 eV higher, so near that a negative U isn't shown. (−2/−3) lies 1.24 eV above the valence-band top and 0.82 eV below the conduction-band bottom.", "At a charge of 0, it has 6 S at 2.25 to 2.82 Å, where Pa had 6 S at 2.67 Å, and lies 0.3 Å off the site. At a charge of −2, with two unpaired electrons and 90% of the atoms' spin on one V, it has 6 S at 2.53 to 2.59 Å, where Pa had 6 S at 2.67 Å. At a charge of −3, with three unpaired electrons and 94% of the atoms' spin on one V, it has 6 S at 2.65 Å, where Pa had 6 S at 2.67 Å. At a charge of +1 the defect has the trapped hole. 26% of its orbital is on one Sn, with 23% in all on three S and 17% in all on two Pa, up to 4.3 Å away. The Sn's 4 bonds to S, of 2.70 to 2.96 Å, shorten by between 0.07 and 0.15 Å.", "Formation energy, not settled: 0.71 eV with the Fermi level in mid-gap (1.34 eV at the valence-band top and −2.17 eV at the conduction-band bottom), under the conditions of growth that favour the defect most, with chemical potentials, counted from the elements at 0 K, of −1.94 eV for V and −4.83 eV for Pa, in equilibrium with solid SnS from the Materials Project, solid V₃S₄ from the Materials Project, solid K₂SnS₃ from the Materials Project and solid K₆Sn₂S₇ from the Materials Project. Where the energy is below zero, the defect would form until it had moved the Fermi level.", "At a charge of −3 the defect can capture a hole from the valence-band top, which frees 1.24 eV. Its luminescence isn't settled, since its levels aren't, so these numbers are only for information. The atoms then move, by 1.9 amu^½ Å in mass-weighted distance, and give 0.44 eV to phonons, so the emission peaks at 0.80 eV. Of that relaxation, 0.20 eV is the correction for the cell's size, mostly for the ions' polarisation beyond it. The motion and its forces are only those within the cell. By the forces that set off that motion, the phonons' mean energy is 26 meV, and so the Huang–Rhys factor is 17. That makes the band 0.25 eV wide at half its height in the cold, and 0.37 eV at 300 K. The two states' parabolas cross 0.36 eV up, which is the classical barrier to capture without light. Any error in HSE06's gap passes into these energies.", "At a charge of −3 and −4 at least one starting structure didn't settle, or rearranged the whole cell, and is left out. Where V has a partly filled d or f shell, its levels are less sure, since r²SCAN misplaces such a shell. Much of the conduction-band bottom lies on Pa, whose 5f levels r²SCAN+rVV10 misplaces, so the defect's levels are less sure than usual."]}, "run_times": {"this_property": ["Our DFT code, r²SCAN single point, 2 runs (12 atoms): 7 s (30 k-points) and 18 s (5×5×5 k-mesh) on 4 vCPUs (AMD EPYC).", "Our DFT code, r²SCAN single point with band energies, 2 runs (12 atoms, 30 k-points): 7 s (bands at 56 k-points) and 9 s (bands at 77 k-points) on 16 vCPUs (AMD EPYC).", "Our DFT code, r²SCAN single point with band energies (12 atoms, 63 k-points, bands at 4 k-points): 15 s on 4 vCPUs (AMD EPYC).", "Our DFT code, HSE06 single point with band energies (12 atoms, 60 k-points, bands at 4 k-points): 3.3 min on 16 vCPUs (Intel Xeon).", "Our DFT code, r²SCAN DFPT Γ-point phonons, permittivity and Born charges with their ground state (12 atoms, 84 k-points, 128-point k-mesh for the field's response in a reduced basis, 1,152-point k-mesh for the sum of the electric susceptibility): 14 min on 16 vCPUs (AMD EPYC).", "pydefect, finite-size charge corrections, 43 runs: 1 to 3 s each on 4 vCPUs (AMD EPYC), summing to 90 s.", "Its runs, timed or not, include those on the perfect crystal, and any on an element, but not those behind its hull of competing phases."]}}